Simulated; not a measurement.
{"formula": "NbN", "space_group": "Fm-3m", "property": "dilute substitutional solute", "of": {"solute": "Ga"}, "method": {"name": "r²SCAN supercell, relaxed in a fixed cell and corrected for its strain", "program": "dft", "known_error": "In pure non-magnetic metals, plain r²SCAN missed 22 measured heats of solution by 0.13 eV on average and up to 0.5, 32 changes of volume by 0.6 Å³ and up to 3.8, with transition metals' the worst, and 18 bindings with a vacancy by 0.07 eV and up to 0.2, and all three heats at saturation were 0.3 to 0.7 eV too high; no compound was checked."}, "notes": ["One atom of Ga took the place of one of Nb or N in a supercell of 54 atoms that repeats every 9.4 Å, and the atoms were relaxed in the fixed cell. Each of two unlike sites was calculated.", "No site between the atoms was calculated. Each relaxation kept its starting symmetry, so a lower form with less would have been missed. Zero-point motion and the entropy of vibrations are left out.", "The remaining notes are on the crystal's structure and ground state.", "A real form can lie above another if it is made at high pressure or temperature. DFT can also misrank two forms, as r²SCAN puts rutile above anatase, and hcp Co above bcc."], "caution": "Some of these results are doubtful; see the notes after them.", "values": {"replaces": "Nb", "heat_of_solution_from_its_element_eV": 1.42, "chemical_potential_of_the_replaced_atom_for_that_heat_from_its_element_eV": -0.69, "heat_of_solution_at_saturation_eV": 1.66, "change_of_volume_Å3_per_solute_atom": -1.5, "strongest_binding_with_a_neighbouring_vacancy_that_is_not_rare_at_that_chemical_potential_eV": null}, "structure": {"cell": {"a": 4.411}, "sites": [["Nb", "4a", 0, 0, 0], ["N", "4b", 0.5, 0.5, 0.5]], "relaxed_in": "r²SCAN", "starting_structure": "a measured one from the Crystallography Open Database"}, "ground_state": {"method": "r²SCAN", "program": "dft", "energy_above_hull_meV_per_atom": 231, "magnetic_order": "none"}, "notes_on_the_results": {"notes": ["With a vacancy of N at 2.21 Å, a check fails. The crystal itself has a lower form, into which the defect lets it relax. With the atom put back, the supercell of 54 atoms relaxes to 21 meV per atom under the crystal, or 1.16 eV in all. There N has moved furthest, by 0.24 Å, and to within 0.1 Å the space group is I4mm. So any figure below for the binding energy is only as calculated, and doesn't count as a value.", "Its heat of solution on Nb is 1.42 eV, counted from α-Ga (space group Cmce). That is for the growth of the host that favours the solute most, with a chemical potential, counted from the element at 0 K, of −0.69 eV for Nb, in equilibrium with solid Nb₅N₆ from the Materials Project. It would be 3.78 eV on N, in the growth that favours each. At saturation the heat on Nb is 1.66 eV, with chemical potentials, counted from the elements at 0 K, of −0.24 eV for Ga and −0.69 eV for Nb, in equilibrium with solid Nb₅N₆ from the Materials Project and solid Nb₅Ga₁₃ from the Materials Project. The higher that is, the less dissolves. The host lies 128 meV per atom above its competing phases, which set the chemical potentials. Its own atoms' are on average that much higher, and one element's may be several times that, which would shift the heats.", "Relaxing moves the nearest atoms: 6 N by 0.10 Å inwards on average. By the cell's stress and the host's bulk modulus, each atom of Ga would shrink the crystal by 1.5 Å³, or 14% of a mean atom's volume. No moment was put on the solute.", "Its binding energy with a vacancy of N at 2.21 Å is −0.66 eV, so they repel. There the Ga, which is on Nb, moves 0.52 Å towards the empty site, which is 24% of the way. With other neighbours it is −0.75 eV for Nb at 3.12 Å. Each is counted from the solute and the vacancy in cells of their own, with every cell corrected for its strain. A lone vacancy takes −1.14 eV on N and −0.74 eV on Nb, in the growth for which the heat of solution is given. A kind that takes over 0.3 eV more than the cheapest is rare, and its binding doesn't count.", "With a vacancy of Nb at 3.12 Å, a check fails. The crystal itself has a lower form, into which the defect lets it relax. With the atom put back, the supercell of 54 atoms relaxes to 26 meV per atom under the crystal, or 1.39 eV in all. There Nb has moved furthest, by 0.23 Å, and to within 0.1 Å the space group is Imm2. The electrons or holes that it frees crowd the bands of so small a supercell, which can make its energy far too high. That bears on no value, but does on any figure above for that site or pair.", "The remaining notes are on the crystal's structure and ground state.", "The crystal lies 231 meV per atom above another structure of this formula, one built by analogy with a form of TaN, in space group P-62m.", "Another structure of this formula, one from the Materials Project in space group P-6m2, lies 225 meV per atom below the crystal."]}, "run_times": {"this_property": ["Choice of a supercell: 3 s on 16 vCPUs (AMD EPYC).", "r²SCAN single point, 5 runs: from 5 s (2 atoms, 18×18×18 k-mesh) to 57 s (53 atoms, 6×6×6 k-mesh) on 4 vCPUs, summing to 1.8 min.", "r²SCAN single point, 12 runs: from 12 s (54 atoms, 3×3×3 k-mesh, spin-polarised) to 1.7 min (53 atoms, 6×6×6 k-mesh) on 16 vCPUs (AMD EPYC), summing to 7.6 min.", "r²SCAN relaxation in a fixed cell, 10 runs (3×3×3 k-mesh): from 11 s (54 atoms, 5 steps) to 54 s (53 atoms, 12 steps) on 16 vCPUs, summing to 4.5 min.", "r²SCAN relaxation in a fixed cell (53 atoms, 3×3×3 k-mesh, 8 steps): 3 s on one H100 GPU.", "r²SCAN relaxation in a fixed cell (54 atoms, 3×3×3 k-mesh, 4 steps): 23 s on 4 vCPUs (AMD EPYC 9R45).", "Together these used 3.4 vCPU-hours and 3 s of an H100.", "Its runs, timed or not, include those on the perfect crystal, but not any shared ones behind its elements' energies and its competing phases."]}}